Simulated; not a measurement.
{"fragment": "SiH3SiH", "formula": "Si2H4", "face": "TiSi(210)", "about": "Part of a network of reactions for the thermal atomic layer deposition of TiSi on itself. The slab was cut from the crystal at rev-vdW-DF2's lattice (a = 6.520, b = 3.632, c = 4.994 Å), and is 8.2 Å thick, with its lowest 56% of atoms held and Si outermost. In rev-vdW-DF2 it had the lowest surface energy of 38 endings of 9 low-index faces that aren't polar, each in its smallest cell, at chemical potentials midway between those of the film's equilibria with its two neighbouring solids. In rev-vdW-DF2's tests of this slab with Cl, CO and an adatom, a finer k-mesh than the energies' moved an energy of adsorption by up to 0.005 eV (0.3%), a wider cell (where the site was the same) by 0.006 eV (0.4%), and more held layers by 0.03 eV (1.6%), where the percentages are of those energies' mean size.", "method": "Plane-wave PAW DFT. rev-vdW-DF2 made the structures and vibrations, from starts that learned potentials proposed, and r²SCAN+rVV10, optB88-vdW and RPBE are single points on those structures. optB88-vdW is close kin to rev-vdW-DF2, so their agreement shows little, and RPBE has no dispersion, so it binds large fragments too weakly. A star marks what is adsorbed. Each fragment is alone in its cell on a clean face, where a film that grows is crowded and rough. Energies are electronic, with no zero-point energy unless they say so. The slab is Ti32Si32, with its lowest 36 atoms held, in a cell of 0.97 nm² by 25 Å, with a dipole correction. Its k-mesh is 2×2 shifted for structures and 3×3 shifted for energies, which are extrapolated from a Gaussian smearing of 0.2 eV. Each energy had a search for lower electronic states. rev-vdW-DF2's also tested for a magnet, and the other methods have spin only where it found one. Free molecules and solids were relaxed in rev-vdW-DF2 too, in cells and meshes of their own, and each method has one cutoff for them and the slab. Atoms count as bonded within 1.22 times the sum of their covalent radii plus 0.1 Å, and hollows of different stacking aren't told apart. Wavenumbers are with the slab held still, so by the reduced mass the stretch of a bond to one of its atoms is too low, by up to about half where that atom is much the lighter.", "search": "The learned potential PET-MAD relaxed 40 starts, which were made by docking it at random sites. It then tried 16 changes to the lowest. Another learned potential relaxed 96 more starts. DFT relaxed 5 of the proposed structures.", "known_errors": ["Against 9 binding energies of H, O and small molecules on Ru, Rh and Ir, derived from measurements, the mean absolute error was 0.33 eV (29% of the mean size) in rev-vdW-DF2, 0.49 (43%) in r²SCAN+rVV10, 0.33 (29%) in optB88-vdW and 0.29 (25%) in RPBE. In rev-vdW-DF2, all of them were too strong. RPBE's error is mostly that of NH₃ and two alkanes, which it binds too weakly or not at all. In rev-vdW-DF2, 7 differences between them of over 0.2 eV (0.61 on average) were 25% off, and 100% had the right sign. So rev-vdW-DF2 missed our pass mark (0.2 eV and 25%, with differences under 50% off and 85% right in sign). Trends between faces are barely tested. No measured case had a halogen, a precursor or a large ligand, or was on Mo or a compound.", "A random 75 early fragments were searched again, about three times as hard and from another seed. In rev-vdW-DF2 that found a state over 0.1 eV lower (3% of a mean formation energy) in 6 of them, by at most 0.8 eV. The larger ones among them had had about 50 to 65 starts on PET-MAD, where later ones have 112."], "first_starts_that_became_something_else_on_PET-MAD": {"SiH2SiH* + H*": 2, "SiH3* + SiH*": 2}, "formation_energy_eV": {"reaction": "2 SiH4(g) → SiH3SiH* + 2 H2(g)", "rev-vdW-DF2": -1.25, "r²SCAN+rVV10": -1.24, "optB88-vdW": -1.05, "RPBE": -0.36, "range": "0.89 eV, 91% of their mean size (0.20 eV without RPBE)", "signs": "agree"}, "in_rev-vdW-DF2": {"bonded": "Si to 1 Si and 2 Ti (×2); H to 1 Ti", "bonds_to_the_slab_Å": {"Si1–Si(s)": [2.38], "Si1–Ti(s)": [2.51, 2.65], "Si3–Ti(s)": [2.68, 2.72], "Si3–Si(s)": [2.88], "H5–Ti(s)": [1.88]}, "own_bonds_Å": {"Si1–H2": 1.51, "Si1–Si3": 2.66, "Si3–H4": 1.51, "Si3–H5": 1.63, "Si3–H6": 1.5}, "bader_charge_e": -0.69, "bader_charges_e": {"Si1": 0.3, "H2": -0.6, "Si3": 1.52, "H4": -0.64, "H5": -0.63, "H6": -0.64}, "work_function_eV": {"clean": 4.59, "with_it": 4.87}, "d_band_centre_of_the_bonded_atoms_when_clean_eV": 1.03, "largest_move_of_a_slab_atom_Å": 0.13, "wavenumbers_cm-1": "122 163 176 239 256 305 418 454 477 530 671 785 893 1283 1469 2044 2055 2064", "poses_and_their_eV_above_it_on_the_structures_mesh": [["Si to 1 Si and 2 Ti (×2); H to 1 Ti", 0.0], ["Si to 1 Si and 2 Ti; H to 1 Ti (×2); Si to 1 Ti", 0.08], ["Si to 1 Si and 2 Ti (×2); H to 1 Ti (×2)", 0.09], ["Si to 2 Si and 1 Ti; H to 1 Ti (×3); Si to 1 Si and 2 Ti", 0.2], ["Si to 1 Si and 2 Ti (×2); H to 1 Ti (×3)", 0.31]], "structure_Å": "Si1 0.00 0.00 1.43; H2 -0.56 0.09 2.83; Si3 -1.09 -2.42 1.63; H4 -0.01 -2.62 2.66; H5 -1.50 -3.99 1.50; H6 -2.31 -2.00 2.40; Ti(s) -0.71 -1.28 -0.77; Ti(s) 1.30 1.21 -0.34; Si(s) -1.41 1.21 -0.04; Ti(s) -1.32 -4.26 -0.35; Si(s) 1.04 -3.34 -0.06"}, "run_times": ["a search for a fragment's poses with the learned potential PET-MAD (70 atoms): 149 s on 16 vCPUs (AMD EPYC).", "relaxations with a learned potential, and not DFT (70 atoms): 12 s on one shared H100.", "rev-vdW-DF2 relaxation of a slab, 6 runs (64 to 70 atoms): 40 to 150 s each on 16 vCPUs (AMD EPYC, Intel Xeon).", "rev-vdW-DF2 single point on a slab, with a search for lower electronic states, 4 runs (64 to 70 atoms): 60 to 227 s each on 16 vCPUs (AMD EPYC, Intel Xeon).", "r²SCAN+rVV10 single point on a slab, with a search for lower electronic states, 2 runs (64 to 70 atoms): 94 to 346 s each on 16 vCPUs (AMD EPYC, Intel Xeon).", "optB88-vdW single point on a slab, with a search for lower electronic states, 2 runs (64 to 70 atoms): 31 to 72 s each on 16 vCPUs (AMD EPYC, Intel Xeon).", "RPBE single point on a slab, with a search for lower electronic states, 2 runs (64 to 70 atoms): 26 to 32 s each on 16 vCPUs (AMD EPYC, Intel Xeon).", "rev-vdW-DF2 force constants of an adsorbate by finite differences in the DFT code (70 atoms): 407 s on 16 vCPUs (Intel Xeon)."]}